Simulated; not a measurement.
{"formula": "Sc4Fe3Ga16", "space_group": "P4/mmm", "property": "Bader charges", "method": {"name": "r²SCAN, with Bader's analysis of the density", "program": "our DFT code", "known_error": "In our tests on over 100 crystals, our DFT code's and VASP's mean charges of an element differed by 0.01 e in the median, and by about 0.3 e at most, in perchlorates, where our DFT code's match a calculation with all the electrons."}, "notes": ["Sites are numbered by element in the order of the structure's list, and are given only where an element's atoms differ by 0.05 e or more.", "A Bader charge is not an oxidation state: in a salt it's usually smaller, and in an alloy it also counts how the atoms share the space.", "Our own script averages the atoms' charges, and gives any maximum of the density on a bond between two like atoms of a non-metal or metalloid to those atoms.", "Electrons between the atoms, as in an electride, count as an atom's unless the density has a maximum there.", "The remaining notes are on the crystal's structure and ground state.", "r²SCAN puts the magnetic metals Cr, Fe and Co too low in energy beside many of their compounds, so one that has been made can seem unstable, most of all where that element is among its competing phases.", "r²SCAN can give a metal moments that are too large, or that the real one lacks, and can choose the wrong order."], "structure": {"cell": {"a": 5.883, "c": 10.828}, "sites": [["Sc", "4i", 0, 0.5, 0.1902], ["Fe", "1a", 0, 0, 0], ["Fe", "2e", 0, 0.5, 0.5], ["Ga", "2g", 0, 0, 0.218], ["Ga", "2h", 0.5, 0.5, 0.195], ["Ga", "4j", 0.2822, 0.2822, 0], ["Ga", "8r", 0.2507, 0.2507, 0.3784]], "relaxed_in": "r²SCAN", "starting_structure": "a calculated one from the Alexandria database"}, "values": {"mean_charges_e": {"Sc": 1.47, "Fe": -0.25, "Ga": -0.32}, "charges_of_unlike_sites_e": {"Ga1": -0.46, "Ga2": -0.51, "Ga3": -0.46, "Ga4": -0.17}, "mean_basin_volumes_Å3": {"Sc": 11.6, "Fe": 13.6, "Ga": 18.0}}, "ground_state": {"method": "r²SCAN", "program": "our DFT code", "energy_above_hull_meV_per_atom": 20, "magnetic_order": "antiferromagnetic"}, "run_times": {"this_property": ["Our DFT code, r²SCAN single point with Bader charges (46 atoms, 144 k-points, spin-polarised): 7.0 min on 16 vCPUs (Intel Xeon)."]}}